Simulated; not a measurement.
{"formula": "Cr2MnGa", "space_group": "Imm2", "property": "altermagnetism and spin splitting", "method": {"name": "r²SCAN", "program": "dft", "known_error": "Its classing of a given order agreed with a second analysis for all 137 antiferromagnets in our tests, so it is as sure as the calculated order and structure."}, "notes": ["The remaining notes are on the crystal's structure and ground state.", "r²SCAN puts the magnetic metals Cr, Fe and Co too low in energy beside many of their compounds, so one that has been made can seem unstable, most of all where that element is among its competing phases.", "r²SCAN can give a metal moments that are too large, or that the real one lacks, and can choose the wrong order.", "r²SCAN's large moments on Cr made several metals' volumes over 5% too large in our tests."], "caution": "The crystal's structure or ground state is in some doubt; see the notes after the results.", "structure": {"cell": {"a": 3.153, "b": 4.228, "c": 8.432}, "sites": [["Cr", "2a", 0, 0, 0], ["Cr", "2b", 0, 0.5, 0.2558], ["Mn", "2a", 0, 0, 0.51], ["Ga", "2b", 0, 0.5, 0.7591]], "relaxed_in": "r²SCAN", "starting_structure": "a calculated one from the Open Quantum Materials Database"}, "values": {"is_altermagnet": false, "largest_spin_moment_within_a_sphere_μB": 3.57}, "ground_state": {"method": "r²SCAN", "program": "dft", "energy_above_hull_meV_per_atom": 44, "magnetic_order": "antiferromagnetic", "kind_of_order_is_decided_in_this_method": false}, "notes_on_the_results": {"notes": ["In the calculated order, spins are opposed in all of the Cr1–Cr2 pairs at 2.59 Å and in all of the Cr2–Mn pairs at 2.60 Å. An element's sites are numbered as they come in the structure. The real crystal's pattern can be another.", "It isn't an altermagnet, since a translation takes one spin's atoms to the other's, which makes the two spins' bands the same at every k-point. None of the orders that were searched is one.", "The remaining notes are on the crystal's structure and ground state.", "The crystal's relaxation began in space group F-43m with 4 atoms in the primitive cell, and didn't keep that symmetry.", "The magnetic order is undecided, since the runs disagree on how the lowest states rank."]}}